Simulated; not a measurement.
{"formula": "KNaZnTe2", "space_group": "C2/c", "property": "electric field gradients and quadrupole couplings", "method": {"name": "r²SCAN+rVV10", "program": "dft", "known_error": "In our tests on 74 crystals, 83 quadrupole couplings of various elements lay typically 10% from the measured ones, and within 25% four times in five, though small ones can be far off."}, "notes": ["The gradients are for atoms at rest. Vzz is the tensor's principal value of largest size. A coupling is the size of eQVzz/h, for the isotope's tabulated quadrupole moment Q (Stone, IAEA, INDC(NDS)-0833, 2021).", "Spin–orbit coupling is left out, which can move the gradients at and beside Te. In our tests it moved some heavy elements' by next to nothing, and Bi's in Bi₂Se₃ by over half.", "The remaining notes are on the crystal's structure and ground state.", "The gap in r²SCAN+rVV10 is typically 20 to 30% too narrow, by our tests.", "With spin–orbit coupling a gap in r²SCAN+rVV10 is usually too narrow, so it needn't be nearer the real one than the gap without."], "caution": "Some of these results are doubtful; see the notes after them.", "structure": {"cell": {"a": 9.642, "b": 11.897, "c": 7.309, "beta": 127.29}, "sites": [["K", "4e", 0, 0.1285, 0.25], ["Na", "4e", 0, 0.7679, 0.25], ["Zn", "4e", 0, 0.4978, 0.25], ["Te", "8f", 0.192, 0.3902, 0.1583]], "relaxed_in": "r²SCAN+rVV10", "starting_structure": "a calculated one, made by putting other elements into a structure from the Materials Project or the Crystallography Open Database and relaxing it with the learned potential PET-OMat"}, "values": {"sites": {"K": {"Vzz_1e21_V_per_m2": -1.06, "asymmetry": 0.85, "isotope": "39K", "quadrupole_coupling_size_MHz": 1.55, "highest_NQR_line_MHz": 0.862}, "Na": {"Vzz_1e21_V_per_m2": -0.32, "asymmetry": 0.56, "Vzz_axis": "at 36° to its shortest bond (to Te)", "isotope": "23Na", "quadrupole_coupling_size_MHz": 0.811, "highest_NQR_line_MHz": 0.426}, "Zn": {"Vzz_1e21_V_per_m2": -2.17, "asymmetry": 0.51, "isotope": "67Zn", "quadrupole_coupling_size_MHz": 6.4, "highest_NQR_line_MHz": 1.84}, "Te": {"Vzz_1e21_V_per_m2": -16.4, "asymmetry": 0.85}}}, "ground_state": {"method": "r²SCAN+rVV10", "program": "dft", "energy_above_hull_meV_per_atom": 50, "magnetic_order": "none"}, "notes_on_the_results": {"notes": ["Where the asymmetry is near 1, Vzz's sign and axis say little."]}, "run_times": {"this_property": ["r²SCAN+rVV10 single point with electric field gradients (10 atoms, 5×5×5 k-mesh): 11 s on 16 vCPUs (Intel Xeon)."]}}